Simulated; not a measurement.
{"formula": "Y4ZnSe2S", "space_group": "P2/m", "property": "relaxed structure and formation energy", "method": {"name": "r²SCAN", "program": "dft", "known_error": "On compounds other than oxides and halides in our tests, it missed measured formation enthalpies by 0.06 eV per atom and volumes by 1.6% on average. Its competing phases and elements may have used any of our builds. Put on one zero, their energies agreed within 0.13 meV per atom in nine of ten, but about one magnetic run in fifty ended in another state."}, "notes": ["A learned potential took the relaxation's first steps, and DFT finished it. No distortion of lower symmetry was looked for, except any that an order of spins or orbitals brings, so the crystal may be unstable against one.", "The hull is built from a list of measured and predicted phases of these elements, in the same method. Most of those were relaxed by a learned potential and then loosely by DFT, which in a few left the potential's cell as it was.", "In our tests the cohesive energies of 22 transition metals missed by 0.4 eV per atom on average, and a compound carries its elements' errors in proportion.", "The states at the Fermi level are averaged over about 0.1 eV.", "A label such as Y1 counts that element's sites, in the structure's order.", "Our list of phases has no other structure of this formula, so none was compared."], "structure": {"cell": {"a": 7.068, "b": 3.96, "c": 7.119, "beta": 108.46}, "sites": [["Y", "2m", 0.2525, 0, 0.7654], ["Y", "2n", 0.2459, 0.5, 0.2404], ["Zn", "1a", 0, 0, 0], ["Se", "1f", 0, 0.5, 0.5], ["Se", "1g", 0.5, 0, 0.5], ["S", "1e", 0.5, 0.5, 0]], "relaxed_in": "r²SCAN", "before_relaxation": {"source": "a calculated one from the Alexandria database", "space_group": "P2/m", "cell": {"a": 7.085, "b": 3.973, "c": 7.119, "beta": 108.47}, "sites": [["Y", "2m", 0.2557, 0, 0.7641], ["Y", "2n", 0.2486, 0.5, 0.2425], ["Zn", "1a", 0, 0, 0], ["Se", "1f", 0, 0.5, 0.5], ["Se", "1g", 0.5, 0, 0.5], ["S", "1e", 0.5, 0.5, 0]]}}, "values": {"formation_energy_eV_per_atom": -1.679, "energy_above_hull_meV_per_atom": 24, "cohesive_energy_eV_per_atom": 4.92, "band_gap_eV": 0.0, "states_at_fermi_level_per_eV_per_atom": 0.33, "unenhanced_sommerfeld_coefficient_mJ_per_K2_per_mol_of_atoms": 0.78, "density_g_per_cm3": 5.37, "volume_Å3_per_atom": 23.62, "magnetic_order": "none", "dimensions_of_bonding": 3, "is_polar": false, "nearest_neighbours_Å": {"Y–Zn": 2.8, "Y–S": 2.81, "Y–Se": 2.91}, "neighbours": {"Y1": "1 Zn at 2.80 Å, 2 S at 2.81 Å and 3 Se (2 at 2.92 and 1 at 2.95 Å)", "Y2": "2 Zn at 2.83 Å, 1 S at 2.85 Å and 3 Se at 2.91 Å", "Zn": "6 Y (2 at 2.80 and 4 at 2.83 Å) [octahedron]", "Se1": "6 Y (2 at 2.91 and 4 at 2.92 Å)", "Se2": "6 Y (4 at 2.91 and 2 at 2.95 Å)", "S": "6 Y (4 at 2.81 and 2 at 2.85 Å)"}, "shortest_distances_of_other_pairs_Å": {"Y–Y": 3.93, "Zn–Zn": 3.96}, "lowest_mixture_of_other_formulas": [{"formula": "Y6ZnSe5", "space_group": "C2/m", "share_of_atoms": 0.6, "formation_energy_eV_per_atom": -1.788, "structure_is_from": "Alexandria"}, {"formula": "Y2ZnS", "space_group": "Cmcm", "share_of_atoms": 0.233, "formation_energy_eV_per_atom": -1.341, "structure_is_from": "Alexandria"}, {"formula": "Y5ZnS4", "space_group": "I4/m", "share_of_atoms": 0.167, "formation_energy_eV_per_atom": -1.904, "structure_is_from": "Alexandria"}], "energy_above_that_mixture_meV_per_atom": 24}, "notes_on_the_results": {"notes": ["Through its 3 Se and 2 S, Y1 shares edges with 8 Y, and corners with 9 Y (Y–S/Se–Y 87 to 180°). Through its 3 Se and 1 S, Y2 shares edges with 5 Y, and corners with 10 Y (Y–S/Se–Y 86 to 180°). That count leaves out Zn.", "The formation energy is relative to hcp Y (ferromagnetic in r²SCAN, unlike the real metal; the moments lower that metal by about 40 meV per Y atom), hcp Zn, trigonal Se and orthorhombic S₈.", "No lower state came from starting with parallel spins."]}, "run_times": {"relaxation_and_ground_state": ["The learned potential PET-MAD, first guess at the structure, which DFT may not use (8 atoms): 11 s on 4 vCPUs (AMD EPYC).", "r²SCAN single point, 4 runs (8 atoms): from 10 s to 18 s (both of those: 168 k-points, spin-polarised, light settings) on 4 vCPUs (AMD EPYC), summing to 50 s.", "r²SCAN single point (8 atoms, 480 k-points): 10 s on 16 vCPUs (AMD EPYC).", "r²SCAN relaxation (8 atoms, 224 k-points, 5 steps): 13 s on 16 vCPUs (AMD EPYC).", "r²SCAN single point with band energies (8 atoms, 240 k-points, bands at 324 k-points): 11 s on 16 vCPUs (AMD EPYC).", "Together these used 13 vCPU-minutes."]}}